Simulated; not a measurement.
{"formula": "MnPd2Ag", "space_group": "P4/mmm", "property": "optical response and colour of a metal", "method": {"name": "r²SCAN", "program": "dft", "known_error": "In our tests on 21 metals, its reflectance near 633 nm missed the measured one by 4 percentage points in the median, but by 19 to 28 in copper, TiN and AuAl₂, and in an earlier test by 38 in VN."}, "notes": ["The spectrum is that of independent particles, without local fields or spin–orbit coupling. The free electrons' damping isn't calculated, but taken as 0.1 eV. The transitions between bands are smeared by 0.1 eV, and their lifetimes, which would smooth peaks and dips, are left out.", "A reflectance is a flat surface's at normal incidence, and the colour is that of its mirror reflection in daylight. They and ε are means over polarisations. The film is free-standing and has that mean ε, and the sunlight is AM1.5G. The sphere is far smaller than the wavelength, and a value for a range is a mean over photon energy.", "r²SCAN puts the filled d bands of Ag too high, so any transitions from them begin too low, in a true metal by some tenths of an eV. These are the figures of the magnetic order that is given, and can change much with that order. The plasma energy and colour can be far off if the moments are false.", "The lowest plasmon is taken as the first energy at which ε₁ rises through zero with an ε₂ under 2, or under 5 if that zero is sharp.", "The remaining notes are on the crystal's structure and ground state.", "r²SCAN can give a metal moments that are too large, or that the real one lacks, and can choose the wrong order."], "structure": {"cell": {"a": 2.916, "c": 7.256}, "sites": [["Mn", "1a", 0, 0, 0], ["Pd", "2h", 0.5, 0.5, 0.2316], ["Ag", "1b", 0, 0, 0.5]], "relaxed_in": "r²SCAN", "starting_structure": "a calculated one from the Alexandria database"}, "values": {"unscreened_plasma_energy_of_free_electrons_eV": 4.07, "polarisation_of_plasmon_and_onset": "none, as they are those of the mean ε", "lowest_plasmon_eV": null, "interband_onset_eV": null, "reflectance_percent": {"450 nm": 62, "550 nm": 62, "633 nm": 62, "650 nm": 62}, "permittivity_at_633_nm": {"ε1": -5.6, "ε2": 26}, "interband_ε2": {"0.5 eV": 43, "0.75 eV": 64, "1 eV": 39, "1.25 eV": 35, "1.5 eV": 29, "2 eV": 25, "3 eV": 12, "5 eV": 4.9}, "plasmonic_quality_−ε1/ε2_at_633_nm": 0.21, "colour_CIELAB": {"L*": 83, "a*": 0, "b*": -1, "C*": 1}, "sunlight_absorbed_by_an_opaque_piece_percent": 37, "daylight_through_a_10_nm_film_percent": 18, "width_of_hyperbolic_range_eV": 0.0, "absorption_of_a_small_sphere_in_water_um2_per_um3": {"400 to 700 nm": 14, "700 to 1350 nm": 4.3}, "mean_interband_ε2_from_800_to_2500_nm": 44}, "ground_state": {"method": "r²SCAN", "program": "dft", "energy_above_hull_meV_per_atom": 7, "magnetic_order": "antiferromagnetic"}, "notes_on_the_results": {"notes": ["The free electrons' plasma energy is 4.07 eV (4.0 across c and 4.1 along c). The mean ε₁ first rises through zero at 0.52 eV, but with an ε₂ of 57 that is too damped to count as a plasmon. The mean ε has no plasmon up to 24 eV. By axis, the lowest plasmons are: none under 8 eV (a zero at 0.55 eV is too damped) across c and 7.97 eV (a zero at 0.48 eV is too damped) along c.", "Up to 8 eV, the mean ε₂ of the transitions between bands has a local peak of 65 at 0.7 eV. It is already over 1 at 0.3 eV, the lowest energy that is looked at, so no onset is given.", "At 633 nm, depending on the polarisation, it reflects 64% across c and 56% along c, a contrast of 8 points.", "The absorption of a small sphere of it in water has no strong, clear peak between 0.5 and 5 eV, but rises to 102 μm² per μm³ by 5 eV. The sphere's plasmon needs ε₁ near −3.5 and a small ε₂.", "From 1.03 eV to 1.77 eV, ε₁ is negative for one polarisation and positive for another, and that is the widest of several such stretches. But to count as hyperbolic it has to be larger in size than ε₂ in both, and no such range is 0.05 eV wide. Within that stretch it comes nearest at 1.64 eV, where ε is 3.8 + 32i across c and −7.2 + 22i along c."]}, "run_times": {"this_property": ["r²SCAN single point with independent-particle optics (8 atoms, 800 k-points, 400-point k-mesh for the optics, 139 bands, k·p interpolation between the k-points, spin-polarised): 91 s on 4 vCPUs (AMD EPYC)."]}}